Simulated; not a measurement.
{"formula": "CoZrF6", "space_group": "R-3m", "property": "altermagnetism and spin splitting", "method": {"name": "r²SCAN+U (U = 2.3 eV on Co)", "program": "dft", "known_error": "Its classing of a given order agreed with a second analysis for all 137 antiferromagnets in our tests, so it is as sure as the calculated order and structure."}, "notes": ["These values belong to the calculated collinear order, which may well not be the real one, and another order would have others.", "The remaining notes are on the crystal's structure and ground state.", "In our tests on five chlorides and bromides, the gap in r²SCAN with a U was up to 1.5 eV too narrow. We have tested no fluoride, whose gap may be several eV too narrow.", "r²SCAN+U can choose the wrong magnetic order, or give one to a crystal that really has none.", "With a U, an order of the d orbitals can distort a crystal far more than it really does."], "values": {"is_altermagnet": false, "largest_spin_moment_within_a_sphere_μB": 2.66}, "structure": {"cell": {"a": 5.749, "c": 13.852}, "sites": [["Co", "3a", 0, 0, 0], ["Zr", "3b", 0, 0, 0.5], ["F", "18h", 0.165, 0.835, 0.5838]], "relaxed_in": "r²SCAN+U (U = 2.3 eV on Co)", "starting_structure": "a measured one from the Crystallography Open Database"}, "ground_state": {"method": "r²SCAN+U", "program": "dft", "energy_above_hull_meV_per_atom": 23, "magnetic_order": "antiferromagnetic"}, "notes_on_the_results": {"notes": ["In the calculated order, spins are opposed in 1/3 of the Co–Co pairs at 5.69 Å and in 2/3 at 5.75 Å. The real crystal's pattern can be another.", "It isn't an altermagnet, since a translation takes one spin's atoms to the other's, which makes the two spins' bands the same at every k-point. None of the orders that were searched is one.", "The remaining notes are on the crystal's structure and ground state.", "The crystal's relaxation began in space group Fm-3m with 8 atoms in the primitive cell, and didn't keep that symmetry."]}}